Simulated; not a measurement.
{"formula": "Cs3Rb2InCl6", "space_group": "C2/m", "property": "band gap", "method": {"name": "HSE06, without phonons or spin–orbit coupling, but for the values that name the coupling", "program": "dft"}, "notes": ["Coordinates of k are in the reciprocal axes of the conventional cell."], "structure": {"cell": {"a": 20.636, "b": 4.73, "c": 9.473, "beta": 103.49}, "sites": [["Cs", "2a", 0, 0, 0], ["Cs", "4i", 0.3338, 0, 0.6636], ["Rb", "4i", 0.334, 0, 0.1666], ["In", "2c", 0, 0, 0.5], ["Cl", "4i", 0.1608, 0, 0.5934], ["Cl", "4i", 0.1704, 0, 0.076], ["Cl", "4i", 0.4964, 0, 0.2642]], "relaxed_in": "r²SCAN+rVV10", "starting_structure": "a calculated one from the Alexandria database"}, "values": {"band_gap_eV": 4.21, "gap_type": "indirect", "valence_top_at": "zone-boundary point k = (0.5, 0.5, −0.5)", "conduction_bottom_at": "zone-boundary point k = (0, 0, 0.5)", "least_direct_gap_eV": 4.4, "least_direct_gap_at": "zone-boundary point k = (1, 0, −0.5)", "band_gap_with_spin_orbit_eV": 4.19}, "ground_state": {"method": "r²SCAN+rVV10", "program": "dft", "energy_above_hull_meV_per_atom": 61, "band_gap_eV": 3.59, "magnetic_order": "none"}, "notes_on_the_results": {"notes": ["The gap with spin–orbit coupling is HSE06's, less the 0.02 eV that the coupling takes from the gap in r²SCAN on this structure."], "on_the_method": {"known_error": "In our tests on ten ionic halides to which it gave 4 to 6 eV, HSE06 was 1.1 to 2.6 eV narrower than the measured band gap."}}, "run_times": {"this_property": ["HSE06 single point with band energies (12 atoms, 15 k-points, bands at 7 k-points): 21 s on 16 vCPUs (Intel Xeon).", "r²SCAN single point, 2 runs (12 atoms): 13 s (24 k-points) and 31 s (96 k-points) on 4 vCPUs (Intel Xeon).", "r²SCAN single point with band energies, 2 runs (12 atoms, 24 k-points): 9 s (bands at 44 k-points) and 16 s (bands at 75 k-points) on 16 vCPUs (Intel Xeon).", "r²SCAN single point with band energies (12 atoms, 24 k-points, bands at 15 k-points): 17 s on 4 vCPUs (Intel Xeon).", "r²SCAN+SOC single point with band energies (12 atoms, 24 k-points, with a search for the band edges over many further k-points): 23 s on 16 vCPUs (Intel Xeon).", "Together these used 22 vCPU-minutes.", "Of these, the runs added for a study of the band edges with spin–orbit coupling (methods run: r²SCAN, r²SCAN+SOC) used 17 vCPU-minutes.", "A calculation may also rest on runs that weren't added for it."]}}